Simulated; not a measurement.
{"title": "Diffusion of Fe through ScAl, by Sc vacancies", "series": ["Fe in intermetallic compounds, on a host atom's site", "Guests in ScAl, on the Sc site"], "method": "Plane-wave PAW DFT in our DFT code, in a neutral periodic cell of the ideal crystal, of fixed size, at 0 K, with no zero-point energy or spin–orbit coupling. The learned potential PET-OMat-S 1.0 proposed starting structures, and gives none of the values. r²SCAN relaxed them with quicker settings: a 2×2×2 k-mesh, a smearing of 0.2 eV, coarser grids, larger cores for a host's late metals, and plane waves that fade out around 390 eV. r²SCAN's energies are single points at those structures, on a 5×5×5 mesh (interpolated from a coarser one) with that cutoff at 510 eV and a search for lower electronic and magnetic states, and are extrapolated from a smearing of 0.1 eV to none. PBEsol, RPBE and optB86b-vdW gave single points on the coarse mesh, with spin only where r²SCAN has moments and with those structures stretched to each one's own lattice, and take r²SCAN's correction for the mesh.", "search": "The potential found 8 forms and tried 55 paths between them. r²SCAN then made 9 relaxations, screened the saddles that could matter by single points, and made 8 climbing-image elastic bands, from bent starts. No saddle's vibrations were calculated. The search allows one vacancy, within 6.1 Å of the guest, and at most one host atom on a wrong site, so it leaves out clusters of vacancies. This is diffusion through the perfect lattice, while in a real film grain boundaries are often much faster.", "definitions": "The migration barrier is the highest saddle of the lowest path found on which the guest can travel without end, over the defect's lowest form. The pair has to travel as a whole, so the vacancy must also get round the guest, or leave it and come back. A binding energy is positive where the two attract. The activation energies are the highest saddle over the lone guest on its site, with and without the cost of making the vacancy, and hold at low temperature while few guests are paired. But where a vacancy costs less than the binding energy, most guests on these sites are paired in equilibrium, so the one with equilibrium vacancies counts from the pair, and equals the migration barrier. Clusters aren't allowed for. A guest that prefers another sort of site has to pay that difference too. A removed host atom goes to a reservoir at either of two limits. Each is where the host meets that pure element (hexagonal close-packed Sc; face-centred cubic Al) or, if that comes first, where the other element's vacancies cost nothing. Each method has its own limits, which are named as in r²SCAN. These are outer bounds, which ignore antisites, the host's other compounds and any that the guest would form. A relaxation volume is by how much the defect would swell a free crystal, and directions are on the conventional cell's three axes.", "known_errors": "Against measurements, the main method's activation energies with equilibrium vacancies, taken at a pure element's chemical potential or midway between the two and not at these records' narrower limits, were 51% off on average (2.25 eV, and at worst 101% too high, for Mo in MoSi₂) for 10 cases in TiC, ZrC, NbC, NiAl, MoSi₂, TiSi₂, CoSi₂ and TiN, and 9 were too high. That misses our mark for the values. The other functionals erred alike. The cell's size and the search's limits explain a part. The rest, which wasn't tested, is probably that real samples are off stoichiometry, and diffuse by clusters of defects or along boundaries. So diffusion in a real film may be many decades faster. The barrier wasn't checked apart from the other terms. In tests, a final mesh 1.6 times as dense moved 9 barriers by 0.01 eV on average (0.4% of their size, and 0.03 eV at most), and 21 vacancies' formation energies by 0.03 eV on average (1.4% of their size, and 0.13 eV at most). Cells of twice the size moved 14 barriers by 0.09 eV on average (3.0% of their size, and 0.39 eV at most), and 12 vacancies' formation energies by 0.07 eV on average (2.3% of their size, and 0.29 eV at most). VASP in our DFT code's place moved 7 barriers by 0.01 eV on average (0.3% of their size, and 0.02 eV at most), and 4 vacancies' formation energies by 0.01 eV on average (0.3% of their size, and 0.02 eV at most). The search can miss a lower path or form. Of 53 routes that a test searched again, twice as hard and with other potentials, 4 ended with a saddle or a resting form over 0.1 eV lower, and 2 with one that much higher, by up to 23% of the barrier. Binding energies are less sure in proportion. The denser mesh moved 7 of them by 0.03 eV on average (9% of their size, and 0.06 eV at most), and the larger cells moved 10 by 0.04 eV (10%, and 0.14 eV at most).", "doubts": ["Some of these results are doubtful; see the notes after them."], "host": {"name": "ScAl", "structure": "CsCl type", "space_group": "Pm-3m (221)", "r²SCAN lattice constants, Å": [3.371, 3.371, 3.371], "r²SCAN bulk modulus, GPa": 81, "supercell": "108 sites, at least 14.3 Å from their images", "formation energy, eV per atom": {"r²SCAN": -0.49, "PBEsol": -0.47, "RPBE": -0.43, "optB86b-vdW": -0.48}, "r²SCAN mean Bader charges, e": {"Sc": 1.28, "Al": -1.28}, "r²SCAN chemical potentials, in eV from the pure elements'": {"Sc-rich": {"Sc": 0.0, "Al": -0.98}, "Al-rich": {"Sc": -0.98, "Al": 0.0}}}, "values": {"migration barrier, eV": {"r²SCAN": 1.46, "PBEsol": 1.45, "RPBE": 1.27, "optB86b-vdW": 1.43}, "vacancy's formation energy, eV": {"against pure Sc": {"r²SCAN": 1.25, "PBEsol": 1.28, "RPBE": 1.04, "optB86b-vdW": 1.15}, "Sc-rich": {"r²SCAN": 1.25, "PBEsol": 1.28, "RPBE": 1.04, "optB86b-vdW": 1.15}, "Al-rich": {"r²SCAN": 0.26, "PBEsol": 0.35, "RPBE": 0.17, "optB86b-vdW": 0.2}}, "activation energy with equilibrium vacancies, eV": {"Sc-rich": {"r²SCAN": 2.5, "PBEsol": 2.55, "RPBE": 2.11, "optB86b-vdW": 2.39}, "Al-rich": {"r²SCAN": 1.51, "PBEsol": 1.61, "RPBE": 1.27, "optB86b-vdW": 1.43}}, "binding energy of the lowest pair, eV": {"r²SCAN": 0.21, "PBEsol": 0.19, "RPBE": 0.2, "optB86b-vdW": 0.19}, "activation energy at a fixed concentration of vacancies, eV": {"r²SCAN": 1.25, "PBEsol": 1.26, "RPBE": 1.07, "optB86b-vdW": 1.24}, "r²SCAN binding energy of a pair 4.77 Å apart, partly with the quicker settings, eV": -0.3, "the path's highest hop that moves the guest": {"in which": "the guest moves 2.56 Å and an atom of Al moves 2.36 Å", "its top over the lowest pair, eV": {"r²SCAN": 1.46, "PBEsol": 1.45, "RPBE": 1.27, "optB86b-vdW": 1.43}}, "directions": "That barrier is for travel in all three dimensions.", "agreement": "r²SCAN, PBEsol, RPBE and optB86b-vdW put the migration barrier from 1.27 to 1.46 eV, a spread of 13% of r²SCAN's value."}, "rates": {"about": "Each is log₁₀ of a rate in s⁻¹, as ν exp(−E/kT) with that functional's energy. ν is 3.7 THz, the frequency in a sine-shaped well of the limiting hop's r²SCAN height, length and mass. That leaves out the entropy and the number of equivalent hops, which can add two or more decades, and an error of 0.1 eV is 0.75 decades at 400 °C.", "one pair's passages over the highest saddle": {"100 °C": {"r²SCAN": -7.2, "PBEsol": -7.0, "RPBE": -4.6, "optB86b-vdW": -6.7}, "400 °C": {"r²SCAN": 1.6, "PBEsol": 1.7, "RPBE": 3.1, "optB86b-vdW": 1.9}, "800 °C": {"r²SCAN": 5.7, "PBEsol": 5.8, "RPBE": 6.6, "optB86b-vdW": 5.8}}}, "the lowest form, in r²SCAN": {"form": "The guest is on a site of Sc, 0.15 Å from its centre. Empty site: Sc (3.2 Å from the guest).", "guest's nearest atoms' distances, Å": {"Al": [2.61, 2.61, 2.63, 2.63, 2.65, 2.65, 2.65, 2.65], "Sc": [3.32, 3.34, 3.34, 3.36]}, "guest's Bader charge, e": -1.24, "guest's Bader volume, Å³": 20.2, "guest's moment, μB": 2.49, "relaxation volume, Å³": -21.0, "atoms around the guest (x y z from it, Å)": "Al -1.41 -1.43 1.67; Al -1.41 1.43 1.67; Al 1.44 -1.42 1.67; Al 1.44 1.42 1.67; Al -1.44 1.46 -1.67; Al -1.44 -1.46 -1.67; Al 1.47 1.45 -1.65; Al 1.47 -1.45 -1.65; Sc -3.32 0.00 -0.05; Sc 0.02 -3.34 -0.05; Sc 0.02 3.34 -0.05; Sc 3.36 0.00 -0.05"}, "the highest saddle, in r²SCAN": {"on a hop in which": "the guest moves 2.56 Å and an atom of Al moves 2.36 Å", "guest's nearest atoms' distances, Å": {"Al": [2.52, 2.57, 2.58, 2.58, 2.85, 2.88, 2.88, 3.23], "Sc": [2.95, 2.95]}, "guest's Bader charge, e": -1.05, "guest's Bader volume, Å³": 21.1, "guest's moment, μB": 2.63, "relaxation volume, Å³": -15.3, "atoms around the guest (x y z from it, Å)": "Al 0.14 -0.14 2.51; Al -1.07 1.07 -2.08; Al 2.07 1.08 1.10; Al -1.08 -2.07 1.10; Al 1.86 -1.86 1.11; Al 1.90 1.00 -1.92; Al -1.00 -1.90 -1.92; Sc 0.38 2.89 -0.42; Sc -2.89 -0.38 -0.42; Al 1.86 -1.86 -1.87"}, "path": {"about": "Energies here are r²SCAN's with the quicker settings, over form A, which is the lowest with the final ones. These hops can be repeated without end, and each round advances the guest by 1.95 Å along [1 -1 1] on average.", "forms": {"A": {"energy, eV": 0.0, "form": "The guest is on a site of Sc, 0.15 Å from its centre. Empty site: Sc (3.2 Å from the guest)."}, "B": {"energy, eV": 0.49, "form": "The guest is on a site of Al, 0.27 Å from its centre. Empty or shared site: Sc (2.7 Å from the guest). An atom of Al (2.7 Å from the guest) stands on a site of Sc."}, "C": {"energy, eV": 0.82, "form": "The guest is on a site of Al, 0.13 Å from its centre. Empty or shared site: Sc (2.8 Å from the guest). An atom of Al (2.6 Å from the guest) stands on a site of Sc."}}, "hops": [{"from": "A", "to": "B", "in which": "the guest moves 2.56 Å and an atom of Al moves 2.36 Å", "top, eV": 1.43}, {"from": "B", "to": "C", "in which": "an atom of Sc moves 3.54 Å", "top, eV": 1.38}, {"from": "C", "to": "B", "in which": "an atom of Sc moves 3.54 Å", "top, eV": 1.38}, {"from": "B", "to": "B", "in which": "an atom of Al moves 3.11 Å", "top, eV": 1.15}, {"from": "B", "to": "A", "in which": "the guest moves 2.56 Å and an atom of Al moves 2.36 Å", "top, eV": 1.43}]}, "notes_on_the_results": {"doubts": ["In r²SCAN the guest and a vacancy on the Sc sites still repel by 0.30 eV when 4.77 Å apart. If that comes from the cell's size, that site's solution, binding and activation energies are off by up to as much."]}, "run_times": ["r²SCAN relaxation of the perfect supercell, in our DFT code (108 atoms): 83 s on 16 vCPUs (AMD EPYC).", "r²SCAN single points at the full cutoff, on the fine mesh with a search for lower electronic states, and on the coarse mesh, in our DFT code, 8 runs (107 to 108 atoms): 30 to 47 s each on one H100.", "single points in PBEsol, RPBE, optB86b-vdW, in our DFT code, 4 runs (107 to 108 atoms): 12 to 129 s each on one H100.", "relaxations of a reference crystal or molecule in each functional, in our DFT code, 8 runs (1 to 2 atoms): 6 to 23 s each on 8 vCPUs (AMD EPYC, AMD EPYC 9755, Intel Xeon).", "a search for forms and paths with the learned potential PET-OMat-S 1.0, which only proposes structures (107 atoms): 565 s on 8 vCPUs (AMD EPYC).", "a stretch of the search for the lowest path, which is many r²SCAN relaxations and elastic bands, in our DFT code (107 atoms): 714 s on one H100.", "a search for single sites' forms with the learned potential PET-OMat-S 1.0, which only proposes structures, 2 runs (107 to 108 atoms): 63 to 115 s each on 4 vCPUs (AMD EPYC, Intel Xeon).", "r²SCAN relaxations of one site, in our DFT code, 2 runs (107 to 108 atoms): 159 to 800 s each on 8 vCPUs (AMD EPYC, AMD EPYC 9755)."]}